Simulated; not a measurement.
{"formula": "Ti2IrZn", "space_group": "Cmcm", "property": "Mössbauer parameters", "of": {"nucleus": "193Ir"}, "method": {"name": "r²SCAN", "program": "dft", "known_error": "These runs use the DFT code's usual PAW data, as the ground state did."}, "notes": ["The hyperfine field rests on the calculated magnetic order, leaves out its orbital and dipolar parts, which can be as large, and isn't given as a value. It has hardly been tested at this nucleus, and may be several times off.", "Spin–orbit coupling is left out, which can move the gradients at and beside Ir. In our tests it moved some heavy elements' by next to nothing, and Bi's in Bi₂Se₃ by over half.", "The gradients are those of the magnetic state, whose order, uneven filling of the orbitals or slight distortion can give a site a gradient or an asymmetry that the structure's symmetry forbids."], "caution": "The crystal's structure or ground state is in some doubt; see the notes after the results.", "structure": {"cell": {"a": 6.444, "b": 8.634, "c": 4.297}, "sites": [["Ti", "8g", 0.2534, 0.1189, 0.25], ["Ir", "4c", 0, 0.8705, 0.25], ["Zn", "4c", 0, 0.363, 0.25]], "relaxed_in": "r²SCAN", "starting_structure": "a calculated one from the Alexandria database"}, "values": {"sites": {"Ir": {"isomer_shift_mm_per_s": 1.74, "quadrupole_splitting_mm_per_s": -1.06, "Vzz_1e21_V_per_m2": -6.74, "asymmetry": 0.33, "Vzz_axis": "along a", "contact_hyperfine_field_T": null}}}, "ground_state": {"method": "r²SCAN", "program": "dft", "energy_above_hull_meV_per_atom": 49, "magnetic_order": "antiferromagnetic", "kind_of_order_is_decided_in_this_method": false}, "notes_on_the_results": {"notes": ["The parameters are for atoms at rest. Velocities are for the γ ray of 73 keV. The splitting has the sign of eQVzz, for the ground level's tabulated quadrupole moment Q of +751 mb (Stone, IAEA, INDC(NDS)-0833, 2021).", "At Ir the calculation gives a contact hyperfine field of zero.", "By Löwdin's projections in the DFT code, Ir's d orbitals hold 8.01 electrons, and dxy + dx²−y² − (dxz + dyz)/2 − dz² is −0.03, with z along the axis of Vzz. These counts move charge from anions to cations, so they compare only between sites with like neighbours, and to about 0.03 electron. A positive imbalance makes Vzz more positive, but uneven p orbitals, which aren't counted, often outweigh it.", "The isomer shift is against Ir metal, from the density at the nucleus by a straight line that is fitted to the measured shifts of 7 sites. So few sites make the known error itself unsure, and five of them are complex ions, which we calculated in salts of our own choice.", "The remaining notes are on the crystal's structure and ground state.", "The magnetic order is undecided, since the lowest states are too close to rank with confidence. DFT often gives a metal weak moments that the real one lacks, so this one's may not be real."]}, "run_times": {"this_property": ["r²SCAN single point with electric field gradients (16 atoms, 770 k-points, spin-polarised): 2.5 min on 16 vCPUs (Intel Xeon).", "r²SCAN single point with electric field gradients on a coarser k-mesh as a check (16 atoms, 360 k-points, spin-polarised): 3.5 min on 16 vCPUs (Intel Xeon).", "r²SCAN single point (16 atoms, 360 k-points, spin-polarised): 32 s on 16 vCPUs (AMD EPYC).", "Together these used 1.7 vCPU-hours."]}}